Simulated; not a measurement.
{"formula": "TaZn2", "space_group": "P6_3/mmc", "property": "surface energy and work function", "of": {"face": "(0 0 0 1)", "terminations": ["3 Zn, with Ta at 1.46 Å beneath it as cut", "Ta, with Zn at 0.55 Å beneath it as cut"]}, "method": {"name": "r²SCAN on a slab", "program": "dft", "known_error": "In our r²SCAN tests, work functions were 0.2 eV too low on average and up to 0.7 (37 faces of 16 crystals), and five elements' mean surface energies within 21% of measurement; compounds' are untested."}, "notes": ["The surface stress is rough: in our test on one face of a metal, it went from 0.8 to 1.9 N/m with the mesh and the thickness.", "The cut breaks 41.4 Ta–Zn (2.90 to 2.91 Å), 13.8 Zn–Zn (2.50 Å) and 4.6 Ta–Ta (2.92 Å) bonds per nm², for the two new faces together.", "The slab's two sides differ, so its energy and stress are their means, and any pair of numbers is in the order of the terminations.", "The slab is bare and stoichiometric. A learned potential (PET-OMat) chose its cut and starting positions, from which r²SCAN relaxed it, with its middle held. A reconstruction may have been missed, and no other thickness was tried.", "The values leave out spin–orbit coupling."], "values": {"mean_surface_energy_J_per_m2": 2.25, "work_function_eV": [4.74, 3.96], "mean_tensile_surface_stress_averaged_over_directions_N_per_m": 3.0, "outer_atoms_move_out_from_slab_middle_A": [{"Zn": -0.01}, {"Ta": -0.16}]}, "structure": {"cell": {"a": 5.01, "c": 8.03}, "sites": [["Ta", "4f", "1/3", "2/3", 0.0679], ["Zn", "2a", 0, 0, 0], ["Zn", "6h", 0.8276, 0.6552, 0.25]], "relaxed_in": "r²SCAN", "starting_structure": "a calculated one from the Materials Project", "slab": {"atoms": 24, "thickness_A": 16.1, "surface_cell": {"a": 5.01, "b": 5.01, "gamma": 120.0}}}, "ground_state": {"method": "r²SCAN", "program": "dft", "energy_above_hull_meV_per_atom": 0, "magnetic_order": "none"}, "run_times": {"this_property": ["The learned potential PET-OMat, first guess at the structure, which DFT may not use (12 atoms): 10 s on 4 vCPUs (Intel Xeon).", "The learned potential PET-OMat, screening and relaxations of candidate slabs, 3 runs (at most 112 atoms): from 63 s (1 face) to 4.0 min (12 faces) on 16 vCPUs (AMD EPYC), summing to 6.5 min.", "r²SCAN relaxation in a fixed cell, 4 runs (cell with vacuum): from 24 s (24 atoms, 64 k-points, 5 steps) to 2.4 min (36 atoms, 40 k-points, 5 steps) on 16 vCPUs (Intel Xeon), summing to 4.7 min.", "r²SCAN single point, 5 runs: from 39 s (24 atoms, 121 k-points, cell with vacuum) to 96 s (36 atoms, 77 k-points, cell with vacuum) on 16 vCPUs (Intel Xeon), summing to 5.7 min.", "r²SCAN single point, 2 runs (12 atoms): 35 s (1,089 k-points) and 2.2 min (1,155 k-points) on 4 vCPUs (Intel Xeon).", "Together these used 4.7 vCPU-hours.", "These runs were for 4 cuts of its faces together."]}}